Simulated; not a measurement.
{"formula": "TlClO3", "space_group": "R3m", "property": "a calculation that gave no result", "of": {"calculation": "the phonons' Boltzmann equation", "settings": {"functional": "r2SCAN", "temperature": 300, "grain": 100}}, "method": {"name": "the phonons' Boltzmann equation, for the crystal as relaxed in r²SCAN", "program": "dft"}, "notes": ["The remaining notes are on the crystal's structure and ground state.", "The gap in r²SCAN is typically 20 to 30% too narrow, by our tests.", "With spin–orbit coupling a gap in r²SCAN is usually too narrow, so it needn't be nearer the real one than the gap without."], "structure": {"cell": {"a": 6.049, "c": 8.096}, "sites": [["Tl", "3a", 0, 0, 0], ["Cl", "3a", 0, 0, 0.4765], ["O", "9b", 0.1321, 0.8679, 0.4059]], "relaxed_in": "r²SCAN", "starting_structure": "a calculated one from the Materials Project"}, "ground_state": {"method": "r²SCAN", "program": "dft", "energy_above_hull_meV_per_atom": 174, "magnetic_order": "none"}, "notes_on_the_results": {"notes": ["The conductivity isn't settled, since the fitted force constants miss the harmonic forces by 9.8%, where the limit is 5%. That is a failure of the fit, which can come of displacing a loosely held atom too far, and isn't a finding about the crystal."]}, "run_times": {"this_calculation": ["Drawing of randomly displaced supercells: 1 s on 4 vCPUs (Intel Xeon).", "r²SCAN single point, 170 runs: from 4 s (20 atoms, 6 k-points) to 15 s (30 atoms, 18 k-points) on 4 vCPUs (AMD EPYC), summing to 21 min.", "r²SCAN DFPT permittivity and Born charges with their ground state (5 atoms, 108 k-points, further k-points of its own for the field's response): 8 s on 4 vCPUs (AMD EPYC).", "phono3py, harmonic phonons, after a fit of force constants to given forces (5 atoms, 2,541 q-points): 17 s on 16 vCPUs (AMD EPYC).", "Together these used 91 vCPU-minutes."]}}